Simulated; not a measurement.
{"formula": "Ba6IrO2", "space_group": "C2/c", "property": "magnetic moments under pressure", "method": {"name": "r²SCAN+rVV10, from cells of slightly less and more volume with the shape and atoms relaxed, at 0 K", "program": "dft", "known_error": "In our tests of r²SCAN on three strongly magnetic metals, the net moment's fall with pressure was within 12% of the measured one in two of them, but three times too small in YFe₂, and in 29 crystals whose d ln m/d ln V was 1 or more, another meta-GGA found no magnetic order in half, and typically differed by a factor of two in the rest."}, "notes": ["Its molecules, chains or layers are only weakly bound to one another, so the modulus, and any slope per GPa, is rough.", "The values leave out spin–orbit coupling.", "The remaining notes are on the crystal's structure and ground state.", "r²SCAN+rVV10 can give a metal moments that are too large, or that the real one lacks, and can choose the wrong order."], "values": {"log_moment_slope_with_log_volume": -1.04, "hydrostatic_bulk_modulus_GPa": 9.5}, "structure": {"cell": {"a": 15.711, "b": 13.194, "c": 7.849, "beta": 109.53}, "sites": [["Ba", "8f", 0.1023, 0.0672, 0.4811], ["Ba", "8f", 0.1162, 0.4321, 0.6346], ["Ba", "8f", 0.1175, 0.2553, 0.1134], ["Ir", "4e", 0, 0.4122, 0.25], ["O", "8f", 0.0686, 0.0844, 0.1366]], "relaxed_in": "r²SCAN+rVV10", "starting_structure": "a calculated one from the Alexandria database"}, "ground_state": {"method": "r²SCAN+rVV10", "program": "dft", "energy_above_hull_meV_per_atom": 83, "magnetic_order": "ferromagnetic", "kind_of_order_is_decided_in_this_method": false}, "notes_on_the_results": {"notes": ["With 2% less and more volume (steps of 0.02 in ln V), and the shape and atoms relaxed, in the same magnetic order, the pressure changes by +0.19 and −0.19 GPa, which is a bulk modulus of 9.5 GPa. Each 1% of volume changes a by 0.54%, b by 0.15% and c by 0.22%, and the angles too.", "The integral of the spin density's size, which is 0.22 μB per atom, changes by +1.90% when squeezed and by −2.26% when stretched, so d ln m/d ln V is −1.04. The net moment changes by +0.028 and −0.034 μB per formula unit."]}, "run_times": {"this_property": ["r²SCAN+rVV10 relaxation in a fixed cell, 9 runs (18 atoms, 120 k-points, spin-polarised): from 89 s (2 steps) to 7.0 min (5 steps) on 16 vCPUs, summing to 38 min."]}}